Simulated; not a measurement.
{"material": "MoB on β-Ga₂O₃(010)", "family": "contacts to zinc oxide and gallium oxide", "design": {"semiconductor": "beta-Ga2O3", "face": "(010)", "contact": "MoB"}, "name": "MoB on β-Ga₂O₃(010)", "semiconductor": "beta-Ga2O3", "semiconductor_face": "(010)", "contact": "MoB", "contact_structure": "relaxed from COD 9008953", "contact_space_group": "I4_1/amd", "spin": "none, so any magnetic order is left out", "terminating_element": null, "segregated_element": null, "method": "Periodic cells of alternating semiconductor and contact, each with two interfaces and its own orientation of the contact, which takes the strain. The learned potential PET-MAD chose each cell's endings and arrangement. The DFT code then relaxed all but the semiconductor's middle in r²SCAN (PAW, 480 eV). A barrier joins r²SCAN's Fermi level to the bulk's HSE06 band edges through the electrostatic potential in that middle. It and the interface energy are means of the cell's two interfaces. The interface energy is against the bulk semiconductor and the strained contact, whose strain energy is the learned potential's, at the chemical potentials given, which are in the middle of any range that is left free, and against the pure element for any added atoms. That with no reservoir has each cell at the potentials that favour it least, of those that the two crystals allow. A relaxation has settled once its forces are under 0.12 eV/Å and the next step promises under 0.03 eV, or once they are under 0.35 eV/Å and two steps have gained under 0.03 eV.", "check_against_measurements": {"summary": "This method failed its comparison with measurements on such contacts. Against published electron barriers of 28 contacts on ZnO and β-Ga₂O₃, it was 0.57 eV off (root mean square), and 0.28 eV too low on average. The difference between two contacts was 0.75 eV off, which is worse than the 0.25 eV of predicting none, as it makes barriers vary with the metal far more than measured ones do. Compounds and interface energies are unchecked. That comparison came before the search was made to favour stoichiometric faces, and a rerun of most of its cases was still worse than predicting none. The calculated gaps of ZnO and β-Ga₂O₃ are only 2.50 and 4.19 eV, against a measured 3.35 (as quoted in Allen's thesis, University of Canterbury, 2008) and 4.88 (as quoted by Mock et al., Physical Review B 96, 245205, 2017), so hole barriers are probably too low. So these values are this method's, and aren't known to be a real contact's.", "properties": {}}, "notes": ["with one cell, the barrier is that of the arrangement found, and another search could give a different one", "every interface is clean and at 0 K; the search lets the outer 3 to 4 Å of each crystal mix, which for a reactive metal can take up most or all of the contact, as that may be only 11 Å thick", "the search is short and can miss the lowest arrangement, and the barriers have no image lowering or band bending", "the k-mesh is shifted to leave out the zone's centre, so states at a band's very edge aren't sampled; a negative barrier means that the Fermi level lies in the band, and its size is rough", "in choosing the cells, any more or less O than a stoichiometric face has was priced at whichever end of the semiconductor's range of chemical potentials favours it least"], "caution": "Some of these results are doubtful; see the notes after them.", "electron_barrier_eV": 0.46, "hole_barrier_eV": 3.73, "hse06_band_gap_eV": 4.19, "interface_energy_J_per_m2": 2.52, "interface_energy_with_no_reservoir_J_per_m2": 2.52, "values_are": "means over the cells", "cells_without_a_result": 0, "barrier_standard_error_eV": 0.27, "barrier_standard_error_is": "from the 0.27 eV by which such a contact's cells usually scatter", "chemical_potentials_against_the_elements_eV": {"Ga": -2.61, "O": -1.74, "Mo": -0.53, "B": -0.53}, "cells": [{"contact_face": "(001)", "contact_strains_percent": [-4.5, -6.8], "area_angstrom2": 69.1, "formula": "B48Ga60Mo48O90", "electron_barrier_eV": 0.46, "hole_barrier_eV": 3.73, "interface_energy_J_per_m2": 2.52, "k_mesh": [6, 2, 1], "largest_force_eV_per_angstrom": 0.084, "relaxation_settled": true, "thickest_mixed_layer_angstrom": 0.0, "contact_atoms": 96, "contact_atoms_over_3.6_angstrom_from_the_semiconductors": 62, "structure_from_the_learned_potential": {"lattice_angstrom": [[5.808, 0.0, 0.0], [2.884, 11.902, 0.0], [0.061, -5.369, 36.91]], "species": ["Mo", "Mo", "Mo", "Mo", "Mo", "Mo", "Mo", "Mo", "B", "B", "B", "B", "B", "B", "B", "B", "B", "B", "B", "B", "B", "B", "B", "B", "Mo", "Mo", "Mo", "Mo", "Mo", "Mo", "Mo", "Mo", "O", "O", "O", "Ga", "Ga", "O", "O", "O", "Ga", "Ga", "Ga", "Ga", "O", "O", "Ga", "O", "O", "Ga", "O", "O", "O", "O", "O", "O", "O", "Ga", "O", "Ga", "Ga", "Ga", "Ga", "Ga", "Ga", "Ga", "O", "O", "O", "O", "O", "O", "Ga", "Ga", "Ga", "Ga", "O", "O", "O", "O", "O", "O", "Ga", "Ga", "Ga", "Ga", "O", "O", "O", "O", "O", "O", "Ga", "Ga", "Ga", "Ga", "O", "O", "O", "O", "O", "O", "Ga", "Ga", "Ga", "Ga", "O", "O", "O", "O", "O", "O", "Ga", "Ga", "Ga", "Ga", "O", "O", "O", "O", "O", "O", "Ga", "Ga", "Ga", "Ga", "O", "O", "O", "O", "O", "O", "Ga", "Ga", "Ga", "Ga", "O", "O", "O", "O", "O", "O", "Ga", "Ga", "Ga", "Ga", "O", "O", "O", "O", "O", "O", "Ga", "Ga", "Ga", "O", "Ga", "O", "O", "O", "O", "O", "O", "O", "Ga", "O", "O", "Ga", "O", "O", "Ga", "Ga", "Ga", "Ga", "O", "O", "O", "Ga", "Ga", "O", "O", "O", "Mo", "Mo", "Mo", "Mo", "Mo", "Mo", "Mo", "Mo", "B", "B", "B", "B", "B", "B", "B", "B", "B", "B", "B", "B", "B", "B", "B", "B", "Mo", "Mo", "Mo", "Mo", "Mo", "Mo", "Mo", "Mo", "Mo", "Mo", "Mo", "Mo", "Mo", "Mo", "Mo", "Mo", "B", "B", "B", "B", "B", "B", "B", "B", "B", "B", "B", "B", "B", "B", "B", "B", "Mo", "Mo", "Mo", "Mo", "Mo", "Mo", "Mo", "Mo"], "cartesian_positions_angstrom": [[5.766, 6.377, -15.279], [5.766, 9.404, -15.26], [2.866, 9.4, -15.248], [2.879, 6.382, -15.246], [2.88, 3.417, -15.214], [5.771, 3.415, -15.212], [2.871, 0.466, -15.2], [5.788, 0.467, -15.2], [7.224, 7.878, -14.564], [4.316, 7.901, -14.538], [4.311, 10.871, -14.434], [7.215, 10.889, -14.43], [1.423, 4.895, -14.426], [4.319, 4.89, -14.394], [1.422, 1.951, -14.381], [4.323, 1.936, -14.356], [5.749, 7.937, -13.587], [2.892, 7.928, -13.545], [5.769, 4.913, -13.463], [5.773, 10.845, -13.456], [2.848, 10.841, -13.457], [2.88, 4.952, -13.415], [5.77, 1.936, -13.384], [2.877, 1.922, -13.375], [7.18, 6.486, -12.718], [7.213, 9.29, -12.693], [4.376, 6.5, -12.692], [1.449, 3.451, -12.662], [4.328, 0.419, -12.602], [1.415, 0.397, -12.574], [4.296, 3.451, -12.562], [4.326, 9.408, -12.535], [4.312, 10.942, -11.052], [7.114, 7.891, -10.957], [4.417, 7.996, -10.863], [5.771, 5.112, -10.794], [2.883, 6.887, -10.668], [4.262, 0.286, -10.6], [4.317, 3.769, -10.591], [1.488, 3.924, -10.525], [1.322, 1.966, -10.46], [7.3, 10.29, -10.455], [4.319, 10.728, -9.2], [5.698, 7.854, -9.218], [5.935, 9.801, -9.134], [5.795, 5.964, -9.151], [2.96, 4.083, -9.121], [2.872, 6.004, -9.091], [2.718, 2.087, -9.065], [4.324, 1.198, -9.038], [2.677, 9.957, -9.048], [5.97, 1.933, -9.012], [4.397, 11.816, -7.695], [4.497, 7.965, -7.667], [4.191, 3.98, -7.625], [4.284, 0.056, -7.595], [7.101, 8.018, -7.651], [5.793, 4.884, -7.634], [1.572, 3.911, -7.599], [2.894, 7.081, -7.587], [7.308, 10.012, -7.52], [1.383, 1.879, -7.524], [4.342, 10.842, -6.098], [4.347, 1.076, -6.054], [2.982, 4.089, -6.067], [5.694, 7.828, -6.081], [2.744, 9.938, -6.073], [5.959, 1.945, -6.073], [5.92, 9.836, -6.094], [2.765, 2.064, -6.092], [2.858, 6.018, -6.097], [5.832, 5.905, -6.103], [5.802, 4.873, -4.557], [2.89, 7.029, -4.557], [7.328, 10.013, -4.557], [1.364, 1.888, -4.557], [4.192, 3.996, -4.557], [4.5, 7.906, -4.557], [1.58, 3.888, -4.557], [7.111, 8.013, -4.557], [4.309, 0.045, -4.557], [4.382, 11.857, -4.557], [4.339, 10.824, -3.038], [4.352, 1.078, -3.038], [2.982, 4.062, -3.038], [5.709, 7.839, -3.038], [2.729, 9.947, -3.038], [5.962, 1.955, -3.038], [5.926, 9.839, -3.038], [2.766, 2.062, -3.038], [2.847, 5.996, -3.038], [5.844, 5.906, -3.038], [5.802, 4.873, -1.519], [2.89, 7.029, -1.519], [7.328, 10.013, -1.519], [1.364, 1.888, -1.519], [4.192, 3.996, -1.519], [4.5, 7.906, -1.519], [1.58, 3.888, -1.519], [7.111, 8.013, -1.519], [4.309, 0.045, -1.519], [4.382, 11.857, -1.519], [4.339, 10.824, 0.0], [4.352, 1.078, 0.0], [2.982, 4.062, 0.0], [5.709, 7.839, 0.0], [2.729, 9.947, 0.0], [5.962, 1.955, 0.0], [5.926, 9.839, 0.0], [2.766, 2.062, 0.0], [2.847, 5.996, 0.0], [5.844, 5.906, 0.0], [5.802, 4.873, 1.519], [2.89, 7.029, 1.519], [7.328, 10.013, 1.519], [1.364, 1.888, 1.519], [4.192, 3.996, 1.519], [4.5, 7.906, 1.519], [1.58, 3.888, 1.519], [7.111, 8.013, 1.519], [4.309, 0.045, 1.519], [4.382, 11.857, 1.519], [4.339, 10.824, 3.038], [4.352, 1.078, 3.038], [2.982, 4.062, 3.038], [5.709, 7.839, 3.038], [2.729, 9.947, 3.038], [5.962, 1.955, 3.038], [5.926, 9.839, 3.038], [2.766, 2.062, 3.038], [2.847, 5.996, 3.038], [5.844, 5.906, 3.038], [5.802, 4.873, 4.557], [2.89, 7.029, 4.557], [7.328, 10.013, 4.557], [1.364, 1.888, 4.557], [4.192, 3.996, 4.557], [4.5, 7.906, 4.557], [1.58, 3.888, 4.557], [7.111, 8.013, 4.557], [4.309, 0.045, 4.557], [4.382, 11.857, 4.557], [4.344, 10.826, 6.055], [4.349, 1.059, 6.098], [2.997, 4.074, 6.081], [5.708, 7.814, 6.069], [2.731, 9.958, 6.074], [5.947, 1.962, 6.072], [5.926, 9.837, 6.094], [2.771, 2.065, 6.094], [2.865, 5.997, 6.103], [5.84, 5.886, 6.096], [1.383, 1.89, 7.519], [7.308, 10.021, 7.527], [5.799, 4.826, 7.587], [7.118, 7.991, 7.603], [2.896, 7.019, 7.633], [1.59, 3.886, 7.648], [4.413, 11.847, 7.594], [4.499, 7.92, 7.626], [4.196, 3.94, 7.664], [4.295, 0.086, 7.696], [2.72, 9.971, 9.014], [6.014, 1.946, 9.046], [4.367, 10.705, 9.039], [5.972, 9.812, 9.071], [5.819, 5.898, 9.095], [5.725, 7.819, 9.128], [2.894, 5.934, 9.148], [2.759, 2.102, 9.132], [2.997, 4.046, 9.211], [4.373, 1.172, 9.201], [1.392, 1.61, 10.451], [7.37, 9.933, 10.463], [7.206, 7.978, 10.532], [4.368, 8.125, 10.593], [4.428, 11.62, 10.598], [5.812, 5.011, 10.669], [2.924, 6.786, 10.787], [4.274, 3.908, 10.862], [1.581, 4.015, 10.965], [4.378, 0.962, 11.051], [4.366, 2.495, 12.532], [4.398, 8.452, 12.57], [7.277, 11.505, 12.573], [4.367, 11.479, 12.602], [7.245, 8.452, 12.669], [4.316, 5.404, 12.694], [1.479, 2.614, 12.687], [1.515, 5.418, 12.717], [5.815, 9.98, 13.381], [2.921, 9.965, 13.389], [5.811, 6.948, 13.421], [5.844, 1.062, 13.453], [2.916, 1.057, 13.456], [2.921, 6.988, 13.465], [5.8, 3.973, 13.541], [2.943, 3.965, 13.585], [4.368, 9.969, 14.363], [4.371, 7.014, 14.4], [7.27, 9.955, 14.387], [1.475, 1.018, 14.427], [4.381, 1.034, 14.431], [7.269, 7.008, 14.432], [4.376, 4.002, 14.537], [1.468, 4.026, 14.565], [2.907, 11.441, 15.196], [5.822, 11.442, 15.198], [2.922, 8.491, 15.21], [5.814, 8.49, 15.213], [5.815, 5.522, 15.242], [5.827, 2.505, 15.244], [2.929, 2.501, 15.257], [2.928, 5.528, 15.278], [4.366, 9.967, 17.152], [7.27, 9.964, 17.152], [4.383, 1.024, 17.157], [4.379, 4.011, 17.158], [4.373, 6.998, 17.161], [1.476, 1.024, 17.156], [1.469, 4.011, 17.156], [7.274, 6.997, 17.155], [5.82, 8.48, 17.958], [2.916, 8.479, 17.957], [2.911, 11.445, 17.963], [5.83, 2.519, 17.961], [5.826, 5.502, 17.959], [5.814, 11.445, 17.959], [2.926, 2.52, 17.953], [2.92, 5.502, 17.952], [5.818, 9.956, 18.951], [2.914, 9.957, 18.952], [5.834, 1.031, 18.961], [5.828, 4.014, 18.961], [5.823, 6.99, 18.952], [2.928, 1.031, 18.954], [2.924, 4.015, 18.953], [2.918, 6.991, 18.948], [4.368, 8.473, 19.756], [7.272, 8.47, 19.756], [7.266, 11.437, 19.748], [4.376, 2.522, 19.752], [4.372, 5.512, 19.753], [4.365, 11.438, 19.754], [1.478, 2.522, 19.754], [1.471, 5.511, 19.754]]}, "structure_relaxed_in_r2scan": {"lattice_angstrom": [[5.808, 0.0, 0.0], [2.884, 11.902, 0.0], [0.079, -5.358, 36.759]], "species": ["Mo", "Mo", "Mo", "Mo", "Mo", "Mo", "Mo", "Mo", "B", "B", "B", "B", "B", "B", "B", "B", "B", "B", "B", "B", "B", "B", "B", "B", "Mo", "Mo", "Mo", "Mo", "Mo", "Mo", "Mo", "Mo", "O", "O", "O", "Ga", "Ga", "O", "O", "O", "Ga", "Ga", "Ga", "Ga", "O", "O", "Ga", "O", "O", "Ga", "O", "O", "O", "O", "O", "O", "O", "Ga", "O", "Ga", "Ga", "Ga", "Ga", "Ga", "Ga", "Ga", "O", "O", "O", "O", "O", "O", "Ga", "Ga", "Ga", "Ga", "O", "O", "O", "O", "O", "O", "Ga", "Ga", "Ga", "Ga", "O", "O", "O", "O", "O", "O", "Ga", "Ga", "Ga", "Ga", "O", "O", "O", "O", "O", "O", "Ga", "Ga", "Ga", "Ga", "O", "O", "O", "O", "O", "O", "Ga", "Ga", "Ga", "Ga", "O", "O", "O", "O", "O", "O", "Ga", "Ga", "Ga", "Ga", "O", "O", "O", "O", "O", "O", "Ga", "Ga", "Ga", "Ga", "O", "O", "O", "O", "O", "O", "Ga", "Ga", "Ga", "Ga", "O", "O", "O", "O", "O", "O", "Ga", "Ga", "Ga", "O", "Ga", "O", "O", "O", "O", "O", "O", "O", "Ga", "O", "O", "Ga", "O", "O", "Ga", "Ga", "Ga", "Ga", "O", "O", "O", "Ga", "Ga", "O", "O", "O", "Mo", "Mo", "Mo", "Mo", "Mo", "Mo", "Mo", "Mo", "B", "B", "B", "B", "B", "B", "B", "B", "B", "B", "B", "B", "B", "B", "B", "B", "Mo", "Mo", "Mo", "Mo", "Mo", "Mo", "Mo", "Mo", "Mo", "Mo", "Mo", "Mo", "Mo", "Mo", "Mo", "Mo", "B", "B", "B", "B", "B", "B", "B", "B", "B", "B", "B", "B", "B", "B", "B", "B", "Mo", "Mo", "Mo", "Mo", "Mo", "Mo", "Mo", "Mo"], "cartesian_positions_angstrom": [[5.758, 6.381, -15.258], [5.752, 9.395, -15.21], [2.858, 9.389, -15.206], [2.866, 6.384, -15.232], [2.868, 3.409, -15.21], [5.763, 3.403, -15.211], [2.856, 0.458, -15.182], [5.782, 0.461, -15.178], [7.215, 7.866, -14.52], [4.306, 7.886, -14.5], [4.3, 10.865, -14.446], [7.203, 10.876, -14.404], [1.415, 4.899, -14.444], [4.314, 4.886, -14.406], [1.411, 1.948, -14.357], [4.314, 1.928, -14.357], [5.728, 7.918, -13.523], [2.894, 7.917, -13.479], [5.766, 4.92, -13.439], [5.766, 10.839, -13.421], [2.832, 10.826, -13.427], [2.872, 4.951, -13.409], [5.773, 1.934, -13.357], [2.853, 1.919, -13.355], [7.182, 6.478, -12.719], [7.197, 9.276, -12.704], [4.353, 6.472, -12.694], [1.435, 3.479, -12.707], [4.318, 0.434, -12.65], [1.402, 0.354, -12.554], [4.302, 3.429, -12.654], [4.309, 9.449, -12.51], [4.301, 10.939, -11.002], [7.082, 7.876, -10.894], [4.387, 8.015, -10.811], [5.732, 5.064, -10.796], [2.868, 6.856, -10.655], [4.241, 0.284, -10.604], [4.31, 3.771, -10.578], [1.47, 3.888, -10.537], [1.294, 1.956, -10.468], [7.333, 10.302, -10.473], [4.334, 10.715, -9.161], [5.699, 7.852, -9.272], [5.955, 9.807, -9.117], [5.795, 5.963, -9.153], [2.985, 4.068, -9.159], [2.856, 5.978, -9.064], [2.701, 2.086, -9.051], [4.312, 1.204, -9.049], [2.685, 9.963, -9.033], [5.958, 1.932, -8.992], [4.394, 11.821, -7.671], [4.507, 7.952, -7.668], [4.194, 3.983, -7.617], [4.278, 0.056, -7.594], [7.109, 8.014, -7.612], [5.797, 4.892, -7.643], [1.572, 3.912, -7.574], [2.901, 7.069, -7.586], [7.304, 10.005, -7.532], [1.377, 1.892, -7.528], [4.339, 10.841, -6.098], [4.346, 1.07, -6.067], [2.983, 4.086, -6.091], [5.699, 7.826, -6.109], [2.735, 9.954, -6.061], [5.961, 1.931, -6.056], [5.92, 9.841, -6.077], [2.763, 2.06, -6.071], [2.863, 6.014, -6.082], [5.826, 5.904, -6.094], [5.802, 4.873, -4.557], [2.89, 7.029, -4.557], [7.328, 10.013, -4.557], [1.364, 1.888, -4.557], [4.192, 3.996, -4.557], [4.5, 7.906, -4.557], [1.58, 3.888, -4.557], [7.111, 8.013, -4.557], [4.309, 0.045, -4.557], [4.382, 11.857, -4.557], [4.339, 10.824, -3.038], [4.352, 1.078, -3.038], [2.982, 4.062, -3.038], [5.709, 7.839, -3.038], [2.729, 9.947, -3.038], [5.962, 1.955, -3.038], [5.926, 9.839, -3.038], [2.766, 2.062, -3.038], [2.847, 5.996, -3.038], [5.844, 5.906, -3.038], [5.802, 4.873, -1.519], [2.89, 7.029, -1.519], [7.328, 10.013, -1.519], [1.364, 1.888, -1.519], [4.192, 3.996, -1.519], [4.5, 7.906, -1.519], [1.58, 3.888, -1.519], [7.111, 8.013, -1.519], [4.309, 0.045, -1.519], [4.382, 11.857, -1.519], [4.339, 10.824, 0.0], [4.352, 1.078, 0.0], [2.982, 4.062, 0.0], [5.709, 7.839, 0.0], [2.729, 9.947, 0.0], [5.962, 1.955, 0.0], [5.926, 9.839, 0.0], [2.766, 2.062, 0.0], [2.847, 5.996, 0.0], [5.844, 5.906, 0.0], [5.802, 4.873, 1.519], [2.89, 7.029, 1.519], [7.328, 10.013, 1.519], [1.364, 1.888, 1.519], [4.192, 3.996, 1.519], [4.5, 7.906, 1.519], [1.58, 3.888, 1.519], [7.111, 8.013, 1.519], [4.309, 0.045, 1.519], [4.382, 11.857, 1.519], [4.339, 10.824, 3.038], [4.352, 1.078, 3.038], [2.982, 4.062, 3.038], [5.709, 7.839, 3.038], [2.729, 9.947, 3.038], [5.962, 1.955, 3.038], [5.926, 9.839, 3.038], [2.766, 2.062, 3.038], [2.847, 5.996, 3.038], [5.844, 5.906, 3.038], [5.802, 4.873, 4.557], [2.89, 7.029, 4.557], [7.328, 10.013, 4.557], [1.364, 1.888, 4.557], [4.192, 3.996, 4.557], [4.5, 7.906, 4.557], [1.58, 3.888, 4.557], [7.111, 8.013, 4.557], [4.309, 0.045, 4.557], [4.382, 11.857, 4.557], [4.345, 10.832, 6.068], [4.352, 1.06, 6.099], [2.993, 4.076, 6.11], [5.708, 7.816, 6.092], [2.73, 9.971, 6.057], [5.956, 1.947, 6.062], [5.928, 9.842, 6.072], [2.772, 2.062, 6.077], [2.865, 5.998, 6.095], [5.828, 5.888, 6.082], [1.388, 1.897, 7.533], [7.314, 10.009, 7.53], [5.791, 4.834, 7.588], [7.12, 7.99, 7.576], [2.894, 7.009, 7.644], [1.582, 3.888, 7.614], [4.412, 11.846, 7.596], [4.497, 7.918, 7.62], [4.185, 3.951, 7.67], [4.298, 0.081, 7.673], [2.732, 9.97, 8.995], [6.007, 1.938, 9.036], [4.379, 10.7, 9.052], [5.989, 9.816, 9.054], [5.835, 5.924, 9.067], [5.705, 7.834, 9.162], [2.896, 5.939, 9.156], [2.738, 2.095, 9.12], [2.994, 4.05, 9.275], [4.358, 1.187, 9.164], [1.36, 1.601, 10.477], [7.397, 9.946, 10.471], [7.221, 8.014, 10.541], [4.38, 8.13, 10.582], [4.451, 11.618, 10.608], [5.823, 5.047, 10.659], [2.958, 6.838, 10.799], [4.305, 3.887, 10.813], [1.608, 4.026, 10.899], [4.39, 0.964, 11.006], [4.382, 2.453, 12.514], [4.389, 8.473, 12.659], [7.289, 11.548, 12.558], [4.372, 11.468, 12.654], [7.256, 8.424, 12.713], [4.338, 5.432, 12.7], [1.493, 2.627, 12.708], [1.509, 5.424, 12.723], [5.838, 9.983, 13.36], [2.918, 9.968, 13.362], [5.819, 6.952, 13.416], [5.859, 1.076, 13.432], [2.925, 1.063, 13.426], [2.925, 6.982, 13.446], [5.796, 3.985, 13.484], [2.963, 3.984, 13.528], [4.376, 9.974, 14.362], [4.377, 7.016, 14.412], [7.28, 9.954, 14.363], [1.487, 1.027, 14.41], [4.39, 1.037, 14.45], [7.276, 7.003, 14.45], [4.384, 4.016, 14.505], [1.476, 4.036, 14.526], [2.908, 11.441, 15.182], [5.835, 11.444, 15.187], [2.928, 8.499, 15.216], [5.822, 8.493, 15.215], [5.824, 5.518, 15.237], [5.832, 2.513, 15.211], [2.939, 2.508, 15.214], [2.933, 5.521, 15.263], [4.373, 9.974, 17.093], [7.277, 9.976, 17.081], [4.39, 1.03, 17.091], [4.382, 4.013, 17.099], [4.381, 6.999, 17.082], [1.483, 1.025, 17.099], [1.477, 4.008, 17.096], [7.284, 6.997, 17.077], [5.829, 8.484, 17.873], [2.923, 8.483, 17.873], [2.917, 11.451, 17.882], [5.84, 2.524, 17.868], [5.833, 5.505, 17.875], [5.823, 11.453, 17.884], [2.933, 2.523, 17.865], [2.928, 5.505, 17.872], [5.824, 9.962, 18.89], [2.922, 9.962, 18.891], [5.841, 1.039, 18.892], [5.837, 4.021, 18.9], [5.83, 6.992, 18.88], [2.936, 1.038, 18.889], [2.929, 4.02, 18.897], [2.928, 6.995, 18.882], [4.376, 8.47, 19.684], [7.28, 8.472, 19.672], [7.272, 11.446, 19.684], [4.387, 2.53, 19.666], [4.379, 5.513, 19.674], [4.369, 11.448, 19.688], [1.484, 2.536, 19.669], [1.479, 5.519, 19.666]]}}], "notes_on_the_results": {"notes": ["the valence edge is the highest level on the k-mesh, without spin–orbit coupling, so the gap and the hole barrier may be a little over this method's converged values"]}, "run_times": ["structure search with the learned potential PET-MAD (246 atoms): 1,637 s on 16 vCPUs (AMD EPYC).", "r²SCAN relaxation (246 atoms): 503 s on 16 vCPUs (AMD EPYC).", "r²SCAN single point (246 atoms): 1,344 s on 16 vCPUs (AMD EPYC)."]}